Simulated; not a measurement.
{"formula": "Ba2PdAuIn4", "space_group": "Amm2", "property": "orbital make-up of the electronic states", "method": {"name": "r²SCAN, with Löwdin's projections of the states", "program": "our DFT code", "known_error": "In our tests on 61 crystals, our DFT code and VASP agreed within 0.05 eV on a centre and 1 point on a share nine times in ten, but another choice of orbitals often changes a share by 10 to 60% of itself, and typically moves a centre by 0.1 eV, or by 0.3 for an early metal's d and 0.7 for a metal's p."}, "notes": ["Our DFT code projects the states on free atoms' orbitals, made orthogonal by Löwdin's method, and our own script averages over energy, so counts and shares are approximate.", "A shell's centre is the mean energy of the middle 80% of its filled states, over all its element's atoms, and its marks are the means around their 10% and 90% points. Its count includes its share of the bonds, so a formally empty shell has one too.", "Energies are from the Fermi level, and states are counted down to −12 eV, or −17 for Ba 5p, In 5s and In 5p. A shell may have gaps between its marks, so its centre is a mean and needn't be a level. Weight in a distant band can pull a mark far out, and the centre too.", "Densities of states are of both spins, and are converged to about 5%, except beside narrow peaks and in dips. Those at the Fermi level are averaged over about 0.1 eV, so beside a steep edge they take in its tail.", "The rest of the states lies in shells that aren't named, such as most elements' outer s, or in no orbital, as between the atoms. Most metals' empty p shells aren't projected on, so their neighbours' counts and shares take in part of that weight.", "The empty d shell of Ba is projected on for the shares, and not for the counts.", "The d shell of Ba is wide enough to take in part of the neighbours' states, so its weight at the Fermi level can be too high.", "These states are calculated without spin–orbit coupling, which would split Au 5d, Ba 5p and In 5p."], "values": {"filled_shells": {"Ba 5p": {"electrons_per_atom": 6.0, "centre_eV": -14.04, "lower_mark_eV": -14.3, "upper_mark_eV": -13.8}, "Pd 4d": {"electrons_per_atom": 9.4, "centre_eV": -3.04, "lower_mark_eV": -4.1, "upper_mark_eV": -2.0}, "Au 5d": {"electrons_per_atom": 9.6, "centre_eV": -4.95, "lower_mark_eV": -5.9, "upper_mark_eV": -4.0}, "In 5s": {"electrons_per_atom": 1.3, "centre_eV": -5.31, "lower_mark_eV": -7.9, "upper_mark_eV": -1.6}, "In 5p": {"electrons_per_atom": 2.4, "centre_eV": -2.44, "lower_mark_eV": -7.1, "upper_mark_eV": -0.3}}, "states_at_the_fermi_level_per_eV_per_atom": 0.52, "mean_states_per_eV_per_atom_in_ranges_from_the_fermi_level": {"−1.5 to 0 eV": 0.49, "−0.3 to 0 eV": 0.51, "0 to 0.3 eV": 0.48, "0 to 1.5 eV": 0.44}, "shares_at_the_fermi_level_percent": {"In 5p": 53, "Ba 5d": 25, "In 5s": 7, "Pd 4d": 5, "Au 5d": 2, "the rest": 8}, "states_at_the_fermi_level_per_eV_per_atom_of_its_element": {"Ba 5d": 0.52, "Pd 4d": 0.2, "Au 5d": 0.088, "In 5s": 0.076, "In 5p": 0.54}}, "structure": {"cell": {"a": 8.035, "b": 4.564, "c": 12.278}, "sites": [["Ba", "2a", 0, 0, 0], ["Ba", "2b", 0.5, 0, 0.0967], ["Pd", "2a", 0, 0, 0.2726], ["Au", "2b", 0.5, 0, 0.8183], ["In", "4c", 0.1879, 0, 0.7136], ["In", "4c", 0.3032, 0, 0.3821]], "relaxed_in": "r²SCAN", "starting_structure": "a calculated one from the Open Quantum Materials Database"}, "ground_state": {"method": "r²SCAN", "program": "our DFT code", "energy_above_hull_meV_per_atom": 16, "magnetic_order": "none"}, "notes_on_the_results": {"notes": ["Within 1.5 eV of the Fermi level the density of states, per eV and atom and averaged over about 0.1 eV, is highest (0.62) at the upper end of that range. Within 1.5 eV of the Fermi level it is lowest (0.32) at −1.45 eV."]}, "run_times": {"this_property": ["Our DFT code, r²SCAN single point with density of states, 2 runs (8 atoms, 320 k-points, 1,800-point k-mesh for the density of states): 65 to 66 s each on 16 vCPUs (AMD EPYC).", "Of these, the runs added for the analysis of the shells (methods run: r²SCAN) used 18 vCPU-minutes.", "Of these, the runs added for the analysis of the Fermi level (methods run: r²SCAN) used 17 vCPU-minutes.", "A calculation may also rest on runs that weren't added for it."]}}